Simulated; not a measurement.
{"formula": "CrSnS3", "space_group": "P2_1/m", "property": "altermagnetism and spin splitting", "method": {"name": "r²SCAN+rVV10", "program": "dft", "known_error": "Its classing of a given order agreed with a second analysis for all 137 antiferromagnets in our tests, so it is as sure as the calculated order and structure."}, "notes": ["In the calculated order, spins are opposed in all of the Cr–Cr pairs at 3.54 Å and in none at 3.64 Å. The real crystal's pattern can be another.", "The values leave out spin–orbit coupling.", "The remaining notes are on the crystal's structure and ground state.", "r²SCAN+rVV10 can give a metal moments that are too large, or that the real one lacks, and can choose the wrong order."], "caution": "The crystal's structure or ground state is in some doubt; see the notes after the results.", "values": {"is_altermagnet": false, "largest_spin_moment_within_a_sphere_μB": 2.8}, "structure": {"cell": {"a": 6.424, "b": 3.635, "c": 8.727, "beta": 91.22}, "sites": [["Cr", "2e", 0.0759, 0.25, 0.1663], ["Sn", "2e", 0.4256, 0.25, 0.794], ["S", "2e", 0.0618, 0.25, 0.6862], ["S", "2e", 0.3759, 0.25, 0.338], ["S", "2e", 0.7718, 0.25, 0.9905]], "relaxed_in": "r²SCAN+rVV10", "starting_structure": "a calculated one from the Alexandria database"}, "ground_state": {"method": "r²SCAN+rVV10", "program": "dft", "energy_above_hull_meV_per_atom": 76, "magnetic_order": "antiferromagnetic"}, "notes_on_the_results": {"notes": ["It isn't an altermagnet, since a translation takes one spin's atoms to the other's, which makes the two spins' bands the same at every k-point. None of the orders that were searched is one.", "The remaining notes are on the crystal's structure and ground state.", "The ground state's bands, in r²SCAN+rVV10, touch or overlap only slightly, and that functional can close a real gap."]}}